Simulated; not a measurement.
{"formula": "TaOBr3", "space_group": "C2/m", "property": "band gap", "method": {"name": "HSE06, without phonons or spin–orbit coupling, but for the values that name the coupling", "program": "dft", "known_error": "In our tests on 25 oxides of early transition metals to which it gave 2 to 4 eV, HSE06 missed the measured gap, mostly an edge of absorption, by 0.4 eV on average, and was usually too wide."}, "notes": ["The change that spin–orbit coupling makes to the gap is from HSE06 made self-consistent with it.", "Coordinates of k are in the reciprocal axes of the conventional cell."], "structure": {"cell": {"a": 13.383, "b": 3.809, "c": 11.617, "beta": 119.37}, "sites": [["Ta", "4i", 0.1233, 0, 0.1949], ["O", "4i", 0.3892, 0, 0.8243], ["Br", "4i", 0.1074, 0, 0.9539], ["Br", "4i", 0.1062, 0, 0.3937], ["Br", "4i", 0.3308, 0, 0.2929]], "relaxed_in": "r²SCAN+rVV10", "starting_structure": "a calculated one from the Open Quantum Materials Database"}, "values": {"band_gap_eV": 3.38, "gap_type": "indirect", "valence_top_at": "zone-boundary point k = (1, 0, −0.5)", "conduction_bottom_at": "Γ", "least_direct_gap_eV": 3.42, "least_direct_gap_at": "Γ", "band_gap_with_spin_orbit_eV": 3.27, "gap_type_with_spin_orbit": "direct, or nearly so", "least_direct_gap_with_spin_orbit_eV": 3.27}, "ground_state": {"method": "r²SCAN+rVV10", "program": "dft", "energy_above_hull_meV_per_atom": 0, "band_gap_eV": 2.63, "band_gap_with_spin_orbit_eV": 2.53, "magnetic_order": "none"}, "run_times": {"this_property": ["HSE06 single point with band energies, 2 runs (10 atoms): 9 s (36 k-points, bands at 5 k-points) and 11 s (24 k-points, bands at 2 k-points) on 16 vCPUs (AMD EPYC).", "HSE06+SOC single point with band energies (10 atoms, 24 k-points, bands at 2 k-points): 60 s on 16 vCPUs (AMD EPYC).", "Together these used 21 vCPU-minutes."]}}